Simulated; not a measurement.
{"formula": "AcBiSnO6", "space_group": "P-31c", "property": "spin–orbit splittings at the band edges", "method": {"name": "r²SCAN with spin–orbit coupling", "program": "dft", "known_error": "In our tests on 11 semiconductors with no atom heavier than tellurium, r²SCAN's split-off energies were typically 5% under the measured ones (in Carrier and Wei, arXiv:cond-mat/0403409), while its gaps are usually too narrow, and its spin splittings have had only one test against measurement (Sakano et al., arXiv:1205.3005)."}, "notes": ["The bands, and so the gap, were made self-consistent with spin–orbit coupling, with no atom moved.", "The crystal has an inversion, which with time reversal keeps every level twofold, so no band's spins are split.", "Coordinates of k are in the reciprocal axes of the conventional cell.", "The remaining notes are on the crystal's structure and ground state.", "The gap of an oxide of Zn, Cd, In or tetravalent Sn in r²SCAN is often half the real one."], "structure": {"cell": {"a": 5.493, "c": 10.813}, "sites": [["Bi", "2c", "1/3", "2/3", 0.25], ["Ac", "2b", 0, 0, 0], ["Sn", "2d", "2/3", "1/3", 0.25], ["O", "12i", 0.0044, 0.3721, 0.6429]], "relaxed_in": "r²SCAN", "starting_structure": "a calculated one from the Alexandria database"}, "values": {"r²SCAN_gap_without_the_coupling_eV": 2.43, "r²SCAN_gap_with_the_coupling_eV": 2.42, "valence_top_at": "near k = (0.14, 0.12, 0.16)", "conduction_bottom_at": "Γ", "valence_spin_splitting_meV": 0, "valence_spin_splitting_coefficient_α_eV_Å": 0, "conduction_spin_splitting_meV": 0, "conduction_spin_splitting_coefficient_α_eV_Å": 0}, "ground_state": {"method": "r²SCAN", "program": "dft", "energy_above_hull_meV_per_atom": 0, "magnetic_order": "none"}, "notes_on_the_results": {"notes": ["Without the coupling, neither edge is a threefold level that lies clear of the other bands, so no split-off energy is given."]}, "run_times": {"this_property": ["r²SCAN+SOC single point with band energies (18 atoms, 48 k-points, with a search for the band edges over many further k-points): 2.5 min on 16 vCPUs (AMD EPYC)."]}}